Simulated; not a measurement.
{"material": "amorphous Sb₃₃Ge₂₆As₁₁Te₃₀", "family": "selector and phase-change alloys", "design": {"base": "Sb", "second": "Te", "second_percent": 30, "third": "As", "third_percent": 11, "fourth": "Ge", "fourth_percent": 26}, "nominal_atomic_percent": {"As": 11.0, "Ge": 26.0, "Sb": 33.0, "Te": 30.0}, "method": "One cell of this glass, which learned potentials quenched from the melt and DFT then relaxed. One cell's values scatter about the glass's. The melts were cooled under a load, which was chosen to bring six trial glasses near their measured densities. So fast a quench leaves more disorder than a real glass has, and the composition may really crystallise or unmix. VASP then calculated the cells in r²SCAN+rVV10 at one k-point, without spin. A cell counts as relaxed if no force is over 0.15 eV/Å. A learned potential proposes how the ions follow a strain or a field, and directions in which it slides are pinned. That can leave one cell's modulus a fifth too high. The moduli are Voigt's averages, an upper bound. Neighbours are counted within 0.4 Å of the sum of their covalent radii but not across four-membered rings, and their means are over the atoms. The mean bond length averages each kind of bond's median. The formation energy is from the elements' crystals and molecules, whose runs had their own cutoff and k-meshes, with no correction. The electrons' responses are plain r²SCAN's. The spectrum is of independent electrons on a finer mesh, with the empty bands raised by HSE06's shift. Tauc's line is fitted where α is 100,000 to 400,000 per cm. The index is at 1550 nm, from that spectrum alone. The index leaves out the defects' absorption, below the Tauc gap or under 0.25 eV in r²SCAN. A nearly gapless cell's index can be a fifth from the others'.", "check_against_measurements": {"summary": "Against measurements on chalcogenide films and glasses, this method's mean error, and its root-mean-square error in a change, were: density 3% low and 4% (32 cases, and 1 with no value); Young's modulus 14% low and 20% (32 cases); index 7% high and 11% (18 cases); dielectric constant κ 4% high and 24% (8 cases, and 2 with no value); Tauc gap 22% low and 29% (27 cases). Over amorphous materials of all sorts, they were 1% high and 2% for 50 bond lengths, and 1% high and 13% for 53 coordination numbers. Between like materials the Tauc gap did no better than predicting no change. There were too few cases to judge dielectric constant κ. No formation energy or thermal conductivity was compared.", "properties": {"density": {"bar": "met", "least_change_taken_as_resolved": "10%"}, "Young's modulus": {"bar": "missed, with an error in a change of 20%, against a bar of 13% and 44% for predicting no change", "least_change_taken_as_resolved": "22%"}, "refractive index": {"bar": "missed, with an error in a change of 11%, against a bar of 3.5% and 22% for predicting no change", "least_change_taken_as_resolved": "13%"}, "mean bond length": {"bar": "missed, with an error in a change of 2.7% among films, against a bar of 2% and 22% for predicting no change", "least_change_taken_as_resolved": "4%"}, "mean coordination number": {"bar": "missed, with an error in a change of 13% (15% among films), against a bar of 10% and 69% for predicting no change", "least_change_taken_as_resolved": "17%"}}, "failed": {"Tauc gap, between like materials": "an error in a change of 29%, against a bar of 9% and 24% for predicting no change"}}, "atoms_in_the_cell": {"As": 11, "Ge": 26, "Sb": 33, "Te": 30}, "density_g_per_cm3": 5.669, "youngs_modulus_gpa": 28.226, "mean_coordination": 3.1, "mean_bond_length_angstrom": 2.736, "formation_energy_ev_per_atom": 0.083, "bulk_modulus_gpa": 21.505, "shear_modulus_gpa": 11.015, "failures": [], "structure_from_the_learned_potential": {"cubic_cell_side_angstrom": 14.461, "positions_angstrom": {"As": [[13.496, 7.996, 0.123], [2.272, 3.438, 12.812], [5.556, 14.187, 2.555], [1.951, 8.707, 10.359], [1.002, 9.357, 13.988], [1.14, 8.514, 3.553], [5.392, 10.474, 4.352], [8.23, 7.037, 10.728], [9.063, 7.497, 0.282], [7.58, 11.588, 4.882], [10.309, 1.677, 8.455]], "Ge": [[9.031, 2.606, 6.574], [10.363, 5.61, 7.839], [2.365, 9.25, 1.561], [7.376, 5.552, 0.394], [1.909, 9.512, 7.246], [11.008, 6.069, 1.285], [9.563, 8.154, 12.422], [7.635, 13.804, 3.745], [8.164, 13.915, 12.749], [3.622, 12.322, 4.087], [6.433, 8.585, 10.064], [0.392, 2.693, 0.389], [4.582, 8.222, 1.291], [3.163, 12.428, 9.471], [1.953, 0.882, 3.91], [4.209, 0.673, 7.292], [10.175, 7.603, 9.288], [11.867, 13.953, 14.06], [1.542, 3.296, 6.724], [11.627, 12.533, 10.44], [1.073, 5.489, 13.287], [7.873, 0.511, 5.914], [6.095, 10.01, 2.041], [13.951, 12.278, 6.02], [13.471, 8.855, 2.411], [2.047, 7.657, 12.602]], "Sb": [[4.642, 2.141, 9.513], [4.142, 4.228, 7.058], [6.405, 12.816, 11.002], [6.737, 1.717, 13.113], [13.86, 9.64, 9.978], [2.965, 10.859, 11.631], [13.029, 2.546, 2.503], [8.669, 9.376, 2.238], [13.429, 2.264, 11.274], [11.771, 10.058, 14.183], [4.726, 4.383, 13.357], [5.726, 12.218, 0.643], [0.781, 11.732, 8.474], [12.318, 5.492, 5.991], [1.537, 10.768, 4.928], [10.078, 13.57, 2.715], [1.543, 3.307, 10.284], [9.98, 10.221, 8.754], [14.075, 8.116, 7.371], [11.05, 3.127, 4.869], [3.971, 3.626, 1.609], [2.638, 0.317, 10.612], [4.539, 12.497, 7.146], [10.775, 3.891, 9.837], [4.644, 7.315, 13.204], [4.335, 8.328, 6.93], [7.827, 7.276, 4.06], [13.685, 3.873, 7.962], [7.398, 12.73, 7.412], [5.389, 6.261, 2.866], [5.752, 10.237, 12.165], [12.323, 1.226, 6.662], [7.914, 4.267, 10.502]], "Te": [[12.857, 11.335, 2.003], [8.867, 4.955, 2.666], [10.502, 0.248, 11.802], [7.4, 9.386, 7.736], [5.087, 2.151, 5.285], [13.114, 4.436, 13.278], [1.533, 5.499, 1.396], [8.758, 12.328, 0.288], [10.595, 1.525, 1.202], [13.837, 0.063, 3.407], [2.782, 11.87, 1.481], [13.579, 14.128, 9.514], [6.665, 1.905, 1.543], [4.587, 6.826, 9.386], [1.599, 0.7, 7.106], [13.306, 11.644, 12.407], [0.358, 5.859, 9.644], [3.402, 6.311, 5.1], [7.881, 4.909, 7.141], [10.415, 13.703, 5.823], [14.305, 0.497, 13.334], [8.889, 3.858, 13.258], [11.473, 7.588, 3.449], [9.224, 10.602, 11.513], [1.193, 3.531, 4.162], [7.319, 1.316, 9.792], [2.627, 1.14, 1.22], [11.798, 7.267, 11.363], [12.418, 10.078, 6.156], [4.417, 14.08, 12.727]]}}, "structure_relaxed_by_dft": {"cubic_cell_side_angstrom": 14.569, "positions_angstrom": {"As": [[13.661, 8.094, 0.045], [2.211, 3.541, 12.922], [5.668, 14.223, 2.562], [2.148, 8.844, 10.425], [1.037, 9.452, 14.031], [1.225, 8.676, 3.529], [5.571, 10.506, 4.342], [8.183, 7.143, 10.845], [9.114, 7.494, 0.303], [7.699, 11.696, 4.94], [10.168, 1.591, 8.514]], "Ge": [[8.96, 2.592, 6.592], [10.302, 5.583, 7.993], [2.417, 9.364, 1.496], [7.357, 5.645, 0.408], [2.09, 9.753, 7.171], [11.007, 5.924, 1.261], [9.538, 8.293, 12.559], [7.783, 13.93, 3.784], [8.331, 14.02, 12.975], [3.834, 12.374, 3.997], [6.327, 8.657, 10.121], [0.357, 2.776, 0.446], [4.615, 8.236, 1.321], [3.135, 12.594, 9.543], [2.063, 0.683, 3.893], [4.174, 0.739, 7.264], [10.164, 7.611, 9.428], [12.097, 14.037, 14.315], [1.457, 3.347, 6.771], [11.684, 12.837, 10.64], [0.973, 5.594, 13.428], [7.454, 0.768, 5.79], [6.201, 10.032, 2.0], [13.918, 12.32, 6.035], [13.609, 8.835, 2.389], [2.084, 7.706, 12.651]], "Sb": [[4.652, 2.195, 9.499], [3.887, 4.432, 7.351], [6.89, 12.677, 11.072], [6.767, 1.697, 13.241], [14.134, 9.656, 10.027], [3.077, 11.046, 11.75], [13.229, 2.552, 2.672], [8.752, 9.323, 2.236], [13.465, 2.352, 11.399], [11.897, 10.141, 14.229], [4.661, 4.396, 13.375], [5.943, 12.3, 0.632], [0.772, 11.814, 8.499], [12.244, 5.458, 6.123], [1.577, 10.981, 4.837], [10.307, 13.75, 2.868], [1.458, 3.368, 10.423], [10.179, 10.228, 8.783], [14.397, 8.198, 7.456], [10.958, 3.154, 4.865], [3.99, 3.735, 1.586], [2.761, 0.399, 10.761], [4.502, 12.666, 7.166], [10.611, 3.798, 9.971], [4.68, 7.314, 13.324], [4.531, 8.438, 6.857], [7.852, 7.399, 4.18], [13.681, 3.833, 8.02], [7.362, 13.05, 7.323], [5.371, 6.328, 3.073], [5.84, 10.286, 12.306], [12.222, 1.226, 6.762], [7.79, 4.324, 10.561]], "Te": [[12.812, 11.296, 2.09], [8.81, 5.031, 2.74], [10.675, 0.383, 12.126], [7.489, 9.674, 7.952], [5.156, 1.935, 5.155], [13.107, 4.429, 13.46], [1.546, 5.605, 1.429], [8.991, 12.39, 0.343], [10.796, 1.609, 1.331], [14.073, 14.516, 3.182], [2.947, 11.967, 1.38], [13.658, 14.265, 9.492], [6.744, 1.929, 1.555], [4.544, 6.764, 9.193], [1.578, 0.742, 7.143], [13.401, 11.878, 12.567], [0.133, 5.836, 9.713], [3.348, 6.406, 5.249], [7.819, 4.898, 7.266], [10.713, 13.576, 5.876], [14.454, 0.587, 13.434], [8.857, 3.964, 13.374], [11.727, 7.356, 3.414], [9.496, 10.817, 11.512], [1.433, 3.356, 4.175], [7.273, 1.284, 9.885], [2.693, 1.252, 1.227], [11.722, 7.191, 11.544], [12.599, 9.972, 6.105], [4.669, 14.035, 12.655]]}}, "run_times": ["melt and quench on a learned NEP in LAMMPS, and an anneal on PET-MAD-S 1.6, 6 runs (100 atoms): 1,056 to 1,360 s each on 4 vCPUs (AMD EPYC).", "r²SCAN+rVV10 relaxation in VASP, 6 runs (100 atoms): 733 to 2,396 s each on 16 vCPUs (AMD EPYC).", "a step, with no result, 4 runs: 68 to 120 s each on 16 vCPUs (AMD EPYC).", "r²SCAN+rVV10 elastic constants in VASP, 6 runs (100 atoms): 607 to 1,348 s each on 16 vCPUs (AMD EPYC).", "HSE06 levels in VASP, 4 runs (100 atoms): 201 to 206 s each on 16 vCPUs (AMD EPYC).", "r²SCAN optical spectrum in VASP, 4 runs (100 atoms): 398 to 775 s each on 16 vCPUs (AMD EPYC, Intel Xeon)."]}